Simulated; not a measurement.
{"formula": "Ba4Ru3O10", "space_group": "Cmce", "property": "a first look at the mean thermal expansion and, from orthorhombic up, each axis's", "method": {"name": "quasi-harmonic phonons in a learned potential, starting from the crystal as relaxed in r²SCAN", "program": "the learned potential PET-OMat", "settings": {"potential": "PET-OMat"}, "run_in": "PET-OMat", "by_quantity": ["bulk modulus: PET-OMat, Reuss's bound at 300 K, on a structure that the potential relaxed and DFT didn't", "Grüneisen parameter: PET-OMat, quasi-harmonic to first order, on a structure that the potential relaxed and DFT didn't, at 300 K", "heat capacity: PET-OMat, quasi-harmonic to first order, at constant pressure, on a structure that the potential relaxed and DFT didn't, at 300 K", "linear thermal expansion: PET-OMat, quasi-harmonic to first order, on a structure that the potential relaxed and DFT didn't, at 300 K; a mean over directions"], "in_general": "The potential, not DFT, relaxes the crystal, whose phonons are calculated with it pulled and pushed. Grüneisen's relation gives the expansion, at the volume of 0 K. A potential's phonons can change erratically with strain. Which axis expands most is often wrong. The potential gives the forces and stresses. Our own scripts relax the crystal and take its compliance and force constants by finite differences, phonopy interpolates those, and the scripts sum over the modes.", "caveats": ["This first-order formula was chosen here over the full quasi-harmonic one because it matched measured expansions better, and this crystal may have been among those compared."]}, "caution": "Some of these results are doubtful; see the notes after them.", "structure": {"cell": {"a": 5.78, "b": 13.27, "c": 13.106}, "sites": [["Ba", "8f", 0, 0.0352, 0.3619], ["Ba", "8f", 0, 0.2385, 0.1112], ["Ru", "4a", 0, 0, 0], ["Ru", "8f", 0, 0.124, 0.8509], ["O", "8e", 0.25, 0.3777, 0.25], ["O", "8f", 0, 0.0338, 0.1533], ["O", "8f", 0, 0.2319, 0.3535], ["O", "16g", 0.2295, 0.1115, 0.9638]], "relaxed_in": "r²SCAN", "starting_structure": "a calculated one from the Materials Project"}, "values": {"mean_linear_thermal_expansion_at_300_K_by_a_learned_potential_in_10⁻⁶/K": 15.4, "mean_linear_thermal_expansion_from_300_to_1000_K_by_a_learned_potential_in_10⁻⁶/K": null, "mean_Grüneisen_parameter_at_300_K_by_a_learned_potential": 1.82, "thermal_pressure_coefficient_at_300_K_by_a_learned_potential_in_MPa/K": 4.15, "Reuss_bulk_modulus_at_300_K_by_a_learned_potential_in_GPa": "86.2 (and 93.3 at 0 K without vibrations)", "heat_capacity_at_constant_pressure_at_300_K_by_a_learned_potential_in_J/(K·mol_of_atoms)": 21.7, "thermal_expansion_along_a_at_300_K_by_a_learned_potential_in_10⁻⁶/K": 18.4, "thermal_expansion_along_b_at_300_K_by_a_learned_potential_in_10⁻⁶/K": 23.3, "thermal_expansion_along_c_at_300_K_by_a_learned_potential_in_10⁻⁶/K": 4.6}, "notes_on_the_results": {"notes": ["Thermal expansion, quasi-harmonic to first order, in the learned potential PET-OMat, which learned PBE. The potential itself relaxed the crystal, to 15.24 Å³ per atom, and every value here is for that structure, which DFT didn't relax. The phonons are on a dense mesh, with the crystal pulled and pushed a little. The axes are those of its cell in Cmce, with a = 5.84, b = 13.40 and c = 13.24 Å. The values along them are very unsure: the length of our pulls alone can part two equivalent directions by 10 × 10⁻⁶/K, as it did when hcp Zr was treated as orthorhombic. It leaves out electrons, spins, defects, melting and other changes of phase, and any anharmonicity beyond the modes' shift with strain. PET-OMat takes no spins as input, and learned mostly from parallel ones.", "At 300 K the mean linear coefficient is 15.4 × 10⁻⁶/K: 18.4 along a, 23.3 along b and 4.6 along c. The mean coefficient is 10.4 at 100 K, 13.9 at 200 K, 16.1 at 400 K, 16.5 at 500 K and 16.9 at 700 K. By 1000 K its length along an axis has changed by over 1.7%, beyond which this first-order theory isn't trusted. At face value, and if the crystal stays solid, it gives an average of 16.7 from 300 to 1000 K, which isn't counted as a result. The modes and the stiffness are kept as at 0 K, so a real crystal's coefficient usually rises further when hot.", "At 300 K the coefficient is the mean Grüneisen parameter, 1.82, times the heat capacity, 2.29 J/(K cm³), over three times the bulk modulus, 89.8 GPa by Reuss's bound, all at the volume that zero-point motion gives at 0 K. The first two multiply to the thermal pressure coefficient, by which the pressure rises at fixed volume: 4.15 MPa/K.", "The lowest third of the modes, at 90 cm⁻¹ on average and with 68% of their kinetic energy on Ba, have a Grüneisen parameter of 2.82, and add 9.3 × 10⁻⁶/K to the mean coefficient. For the middle third (237 cm⁻¹, 69% on O) those are 1.22 and 3.6, and for the highest (470 cm⁻¹, 90% on O) 1.14 and 2.5.", "If the cell were held, the thermal pressure would grow by 4.61 along a, 5.48 along b and 3.27 along c, in MPa/K. The compliances that turn that into strain, at the volume of 0 K, are S₁₁ = 8.96, S₂₂ = 9.16, S₃₃ = 11.6, S₁₂ = −2.85, S₁₃ = −2.20 and S₂₃ = −4.22 per TPa.", "Zero-point motion changes the static crystal's volume by +0.76%, and warming to 300 K by a further +0.99%. That takes the bulk modulus from the static crystal's 93.3 GPa to 86.2. The heat capacity at 300 K is 21.1 J/(K·mol of atoms) at constant volume, and 21.7 at constant pressure."], "on_the_method": {"caveats": ["The phonons are on a dense mesh, with the crystal pulled and pushed a little. The axes are those of its cell in Cmce, with a = 5.84, b = 13.40 and c = 13.24 Å. The values along them are very unsure: the length of our pulls alone can part two equivalent directions by 10 × 10⁻⁶/K, as it did when hcp Zr was treated as orthorhombic. It leaves out electrons, spins, defects, melting and other changes of phase, and any anharmonicity beyond the modes' shift with strain."]}}, "run_times": {"this_calculation": ["The learned potential PET-OMat, relaxation (34 atoms): 18 s on 4 vCPUs (AMD EPYC).", "The learned potential PET-OMat, relaxation, and quasi-harmonic phonons in supercells (34-atom unit cell): 3.9 min on 16 vCPUs (AMD EPYC).", "Together these used 64 vCPU-minutes."]}}